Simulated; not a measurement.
{"material": "amorphous SiO₂/largely crystalline HfO₂ with an oxide layer of 75% B and 25% La", "family": "dipole layers between amorphous silica and largely crystalline hafnia", "design": {"dopant": "B", "codopant": "La", "share": 25}, "added_cations_1e14_per_cm2": {"B": 5.44, "La": 1.81}, "method": "Learned potentials made this structure. NEP89 quenched the two films, and PET-MAD relaxed them, and then, with every mass set to 25 u, melted the middle of the stack at 5000 K, held it at 3200 K for 4.5 ps, cooled it to 1400 K in 9 ps and then to 100 K, and relaxed it. r²SCAN at 500 eV (PAW, Γ point, dipole correction) then relaxed it for up to 12 steps, towards 0.12 eV/Å. Atoms tagged 0 stayed where the potentials put them, and those tagged 2 moved as one body. The undoped stacks' and crystalline oxides' values were calculated beforehand in the DFT code, with the same PAW files. A threshold shift is the vacuum step of a blank, which is the same stack with a layer of HfO₂, less this stack's.", "check_against_measurements": "This method missed its check: for six elements, differences between mean shifts were 0.32 V off, where 0.25 was allowed and predicting no change gives 0.44. That supports a large change's direction, and not its size. The other quantities are unchecked.", "limits": "There is no silicon channel, gate metal or fixed charge, and the layer was put at the interface by hand. The potentials have no explicit long-range electrostatics. PET-MAD's energies favour large dipoles more than r²SCAN's do, so it probably exaggerates differences between layers. The slab's free faces can set its gap. The melt's height is fixed by an assumed volume for each oxide, which the added thickness mostly repeats.", "note": "This is one small glass. Its step scatters from glass to glass by 0.6 to 1.2 V, depending on the layer, so only the mean of many is a prediction. A state's shares are as the DFT code divides it among the atoms, and another division would give other shares.", "zero_of_the_shifts": "The blank only adds HfO₂ to HfO₂, which should shift nothing, yet its vacuum step lies 0.26 ± 0.05 V from that of the stack with no layer, for an unknown cause. So the zero of these shifts is unsure by about that much, and those from the blank were mostly more negative than the measured ones.", "threshold_shift_of_all_cells_V": {"mean": -0.348, "standard_error": 0.078, "cells": 126, "mean_from_the_stack_with_no_layer": -0.085}, "r2SCAN": {"vacuum_step_hafnia_less_silica_eV": -1.734, "slab_gap_eV": 4.317, "highest_filled_state_shares": {"Si": 0.0, "O": 0.92, "Hf": 0.05, "B": 0.0, "La": 0.02}, "lowest_empty_state_shares": {"Si": 0.0, "O": 0.39, "Hf": 0.6, "B": 0.0, "La": 0.0}, "threshold_shift_V": -0.668, "largest_force_left_eV_per_angstrom": 0.09, "dopants": {"B": {"effective_coordination_number": 3.08, "oxygen_bond_angstrom": 1.391, "share_of_its_oxygens_on_Si": 0.33, "share_of_its_oxygens_on_Hf": 0.67}, "La": {"effective_coordination_number": 6.22, "oxygen_bond_angstrom": 2.447, "share_of_its_oxygens_on_Si": 0.23, "share_of_its_oxygens_on_Hf": 1.0}}, "Si_O_Si_bridges": 42, "oxygens_on_one_Si": 12, "O_O_bonds": 0}, "structure_from_the_learned_potentials": {"cell_angstrom": [10.5, 10.5, 29.0], "elements": "Si O O O O O Si Si Si O O Si O O O O Si O Si O O Si Si O O O Si O O Si O O Si Si O Si O Si O O Si Si Si O O O O O Si O O O O O O O O O Si O O O Si O Si O Si O O O Si O Hf Hf Hf O O O O O O O O O O O O Hf Hf Hf O O Hf Hf Hf O Hf Hf O Hf Hf O O O O O Hf O O O Hf Hf O Hf O O O Hf O Hf O O O O O O O O Hf O O O O O O Hf Hf Hf O Hf O O O O O O B B O La B B B O La B O O O O O O O O", "tags": "11100010111010010101100000010100011110001100100101010010101101101001010122221122211221111112112221212121112211112111221221111222221221212221112211111111111111111111", "positions_angstrom": [[9.949, 5.235, 11.343], [9.054, 5.196, 9.989], [4.32, 0.083, 10.114], [1.648, 9.165, 5.732], [3.771, 7.743, 5.354], [7.476, 1.032, 5.995], [0.138, 2.911, 13.139], [8.667, 5.42, 8.408], [8.637, 4.799, 14.066], [0.61, 1.45, 12.661], [4.434, 2.831, 11.257], [5.131, 8.196, 6.141], [10.252, 9.534, 12.608], [7.151, 5.95, 8.288], [3.136, 3.356, 7.297], [6.199, 6.644, 10.866], [9.757, 3.975, 6.386], [9.068, 5.613, 12.692], [4.71, 3.02, 7.27], [3.683, 3.234, 13.639], [1.947, 4.482, 9.357], [0.182, 9.459, 6.348], [2.316, 7.725, 6.05], [6.136, 0.165, 8.017], [9.752, 8.157, 6.011], [8.655, 4.036, 7.574], [6.038, 0.501, 6.458], [2.049, 9.987, 11.387], [9.465, 2.635, 5.581], [2.17, 5.674, 10.458], [4.958, 1.707, 6.331], [1.26, 6.576, 5.631], [10.224, 6.617, 6.196], [3.667, 10.025, 11.527], [1.004, 3.295, 14.482], [5.722, 2.822, 10.279], [4.545, 5.714, 16.481], [5.891, 5.716, 7.299], [1.317, 1.88, 8.599], [0.708, 3.971, 7.103], [5.903, 0.083, 9.642], [4.019, 4.014, 12.27], [0.189, 0.71, 8.758], [9.818, 6.382, 7.767], [6.669, 8.199, 12.882], [0.458, 9.828, 7.924], [9.933, 0.17, 5.632], [6.56, 1.428, 10.349], [9.016, 1.282, 6.348], [0.111, 3.798, 11.777], [6.062, 6.858, 6.125], [10.394, 0.422, 10.307], [9.345, 1.273, 7.969], [4.539, 5.926, 8.191], [3.124, 6.918, 9.944], [2.402, 7.455, 7.661], [6.713, 7.579, 15.521], [9.585, 5.311, 5.458], [0.597, 0.111, 11.735], [2.787, 4.925, 11.769], [4.741, 8.423, 7.712], [4.952, 0.513, 18.413], [7.122, 8.609, 14.387], [5.104, 2.772, 8.814], [5.936, 8.15, 11.454], [5.697, 9.625, 5.635], [1.774, 3.389, 8.168], [0.716, 6.205, 10.983], [5.662, 4.224, 6.7], [8.37, 0.359, 13.187], [3.788, 7.325, 8.467], [6.523, 9.229, 10.346], [4.442, 4.598, 23.206], [7.942, 9.851, 23.224], [6.192, 1.934, 22.109], [7.942, 0.819, 21.832], [2.715, 7.74, 20.021], [6.456, 9.991, 19.767], [6.193, 8.556, 23.593], [4.443, 3.345, 21.621], [7.946, 8.6, 21.639], [6.088, 2.075, 19.948], [4.251, 8.132, 17.909], [6.19, 5.746, 23.639], [6.188, 0.5, 23.645], [4.373, 8.552, 11.682], [0.94, 0.374, 18.112], [0.806, 3.472, 19.338], [2.918, 1.219, 17.919], [8.122, 8.624, 19.535], [4.356, 2.936, 17.739], [4.442, 0.818, 21.824], [2.811, 6.764, 18.1], [7.863, 3.119, 19.222], [4.441, 9.852, 23.221], [0.941, 0.819, 21.825], [0.942, 4.6, 23.211], [4.561, 1.501, 14.345], [4.444, 8.598, 21.638], [4.547, 3.74, 19.614], [7.94, 4.598, 23.21], [6.643, 3.67, 17.452], [2.692, 0.502, 23.642], [5.314, 3.001, 15.623], [9.441, 1.476, 16.236], [1.404, 2.927, 17.361], [2.693, 7.188, 22.118], [9.688, 3.306, 23.585], [0.949, 5.332, 19.109], [8.754, 8.772, 14.276], [10.199, 3.222, 16.14], [4.493, 9.152, 19.515], [9.695, 8.558, 23.595], [9.399, 0.318, 17.861], [7.535, 1.2, 18.404], [2.848, 10.3, 19.54], [7.942, 6.074, 21.826], [9.691, 1.937, 22.113], [7.336, 6.265, 18.049], [9.693, 7.189, 22.119], [2.694, 5.747, 23.639], [1.126, 8.074, 18.023], [9.642, 2.333, 19.946], [9.638, 9.981, 19.798], [1.723, 5.885, 16.607], [2.693, 3.307, 23.577], [0.937, 3.346, 21.627], [9.693, 0.501, 23.646], [2.692, 1.935, 22.108], [7.941, 3.346, 21.624], [3.68, 5.321, 19.15], [9.692, 5.747, 23.639], [0.943, 6.071, 21.825], [9.515, 7.279, 19.941], [0.942, 8.597, 21.637], [6.432, 5.75, 16.207], [0.942, 9.853, 23.22], [6.192, 7.189, 22.118], [6.191, 3.304, 23.578], [1.117, 9.233, 19.593], [2.714, 2.547, 19.744], [6.339, 7.243, 19.933], [4.443, 6.071, 21.821], [2.692, 8.559, 23.592], [5.238, 5.091, 12.377], [8.668, 9.01, 17.613], [7.147, 0.623, 13.776], [9.14, 9.726, 13.367], [6.539, 10.146, 14.617], [2.971, 4.186, 15.77], [5.51, 3.11, 16.928], [6.679, 6.078, 19.245], [5.999, 5.351, 11.264], [6.423, 1.707, 13.56], [10.035, 6.457, 17.584], [6.229, 0.757, 19.071], [6.458, 4.803, 19.756], [6.467, 4.263, 10.527], [9.444, 5.103, 15.484], [3.366, 1.116, 15.975], [7.111, 4.986, 14.482], [9.141, 3.209, 13.842], [9.421, 3.871, 17.999], [3.962, 0.354, 12.867]]}, "structure_after_r2SCAN": {"cell_angstrom": [10.5, 10.5, 29.0], "elements": "Si O O O O O Si Si Si O O Si O O O O Si O Si O O Si Si O O O Si O O Si O O Si Si O Si O Si O O Si Si Si O O O O O Si O O O O O O O O O Si O O O Si O Si O Si O O O Si O Hf Hf Hf O O O O O O O O O O O O Hf Hf Hf O O Hf Hf Hf O Hf Hf O Hf Hf O O O O O Hf O O O Hf Hf O Hf O O O Hf O Hf O O O O O O O O Hf O O O O O O Hf Hf Hf O Hf O O O O O O B B O La B B B O La B O O O O O O O O", "tags": "11100010111010010101100000010100011110001100100101010010101101101001010122221122211221111112112221212121112211112111221221111222221221212221112211111111111111111111", "positions_angstrom": [[10.027, 5.344, 11.256], [9.079, 5.244, 9.966], [4.434, 0.14, 10.105], [1.648, 9.165, 5.732], [3.771, 7.743, 5.354], [7.476, 1.032, 5.995], [0.294, 3.087, 13.042], [8.667, 5.42, 8.408], [8.821, 5.038, 13.983], [0.783, 1.617, 12.601], [4.529, 2.859, 11.208], [5.131, 8.196, 6.141], [10.489, 9.668, 12.659], [7.151, 5.95, 8.288], [3.136, 3.356, 7.297], [6.351, 6.703, 10.856], [9.757, 3.975, 6.386], [9.188, 5.8, 12.586], [4.71, 3.02, 7.27], [3.906, 3.285, 13.593], [1.975, 4.494, 9.343], [0.182, 9.459, 6.348], [2.316, 7.725, 6.05], [6.136, 0.165, 8.017], [9.752, 8.157, 6.011], [8.655, 4.036, 7.574], [6.038, 0.501, 6.458], [2.2, 10.117, 11.366], [9.465, 2.635, 5.581], [2.233, 5.689, 10.429], [4.958, 1.707, 6.331], [1.26, 6.576, 5.631], [10.224, 6.617, 6.196], [3.811, 10.077, 11.513], [1.238, 3.594, 14.284], [5.818, 2.856, 10.234], [4.801, 6.012, 16.344], [5.891, 5.716, 7.299], [1.317, 1.88, 8.599], [0.708, 3.971, 7.103], [6.0, 0.13, 9.629], [4.129, 4.049, 12.199], [0.189, 0.71, 8.758], [9.818, 6.382, 7.767], [6.803, 8.357, 12.825], [0.458, 9.828, 7.924], [9.933, 0.17, 5.632], [6.686, 1.481, 10.278], [9.016, 1.282, 6.348], [0.169, 3.897, 11.65], [6.062, 6.858, 6.125], [10.462, 0.446, 10.321], [9.345, 1.273, 7.969], [4.539, 5.926, 8.191], [3.184, 6.944, 9.956], [2.402, 7.455, 7.661], [6.802, 7.957, 15.469], [9.585, 5.311, 5.458], [0.76, 0.243, 11.721], [2.857, 4.926, 11.734], [4.741, 8.423, 7.712], [5.356, 0.911, 18.208], [7.236, 8.902, 14.28], [5.104, 2.772, 8.814], [6.057, 8.211, 11.408], [5.697, 9.625, 5.635], [1.774, 3.389, 8.168], [0.799, 6.292, 10.911], [5.662, 4.224, 6.7], [8.593, 0.544, 12.99], [3.788, 7.325, 8.467], [6.641, 9.278, 10.302], [4.871, 5.026, 22.962], [8.371, 10.278, 22.98], [6.621, 2.361, 21.865], [8.371, 1.246, 21.587], [3.129, 8.101, 19.768], [6.89, 10.378, 19.516], [6.623, 8.984, 23.349], [4.872, 3.773, 21.377], [8.375, 9.027, 21.394], [6.503, 2.451, 19.736], [4.655, 8.486, 17.668], [6.619, 6.173, 23.394], [6.618, 0.927, 23.401], [4.486, 8.582, 11.634], [1.317, 0.701, 17.911], [1.239, 3.867, 19.144], [3.261, 1.539, 17.74], [8.525, 9.006, 19.302], [4.563, 3.283, 17.468], [4.871, 1.245, 21.58], [3.225, 7.083, 17.849], [8.275, 3.522, 19.051], [4.871, 10.28, 22.976], [1.371, 1.247, 21.58], [1.371, 5.027, 22.967], [4.882, 1.57, 14.244], [4.873, 9.025, 21.393], [4.995, 4.099, 19.329], [8.37, 5.025, 22.965], [6.775, 4.07, 17.397], [3.121, 0.93, 23.398], [5.788, 3.008, 15.483], [9.815, 1.829, 16.045], [1.738, 3.26, 17.17], [3.123, 7.616, 21.874], [10.118, 3.734, 23.34], [1.385, 5.716, 18.858], [8.866, 9.017, 14.223], [10.514, 3.58, 15.985], [4.913, 9.517, 19.263], [10.124, 8.986, 23.35], [9.79, 0.708, 17.685], [7.934, 1.624, 18.176], [3.244, 10.636, 19.322], [8.372, 6.501, 21.582], [10.12, 2.364, 21.869], [7.744, 6.627, 17.866], [10.123, 7.617, 21.875], [3.123, 6.174, 23.395], [1.575, 8.422, 17.746], [10.065, 2.707, 19.705], [10.022, 10.363, 19.589], [2.052, 6.175, 16.371], [3.122, 3.734, 23.332], [1.366, 3.774, 21.383], [10.122, 0.929, 23.401], [3.121, 2.363, 21.863], [8.371, 3.774, 21.38], [4.127, 5.697, 18.971], [10.121, 6.174, 23.395], [1.373, 6.498, 21.581], [9.974, 7.699, 19.693], [1.372, 9.024, 21.393], [6.689, 6.116, 16.129], [1.371, 10.28, 22.976], [6.622, 7.616, 21.873], [6.62, 3.732, 23.334], [1.508, 9.56, 19.337], [3.117, 2.931, 19.556], [6.741, 7.651, 19.708], [4.872, 6.499, 21.576], [3.121, 8.986, 23.347], [5.319, 5.155, 12.301], [9.076, 9.402, 17.388], [7.357, 0.894, 13.483], [9.325, 9.913, 13.301], [6.694, 10.474, 14.399], [3.265, 4.464, 15.561], [5.786, 3.354, 16.746], [7.099, 6.461, 19.075], [6.105, 5.402, 11.204], [6.638, 1.951, 13.185], [10.431, 6.852, 17.326], [6.642, 1.148, 18.845], [6.899, 5.214, 19.623], [6.546, 4.309, 10.464], [9.695, 5.437, 15.317], [3.663, 1.281, 15.835], [7.306, 5.267, 14.436], [9.33, 3.444, 13.808], [9.751, 4.293, 17.808], [4.182, 0.387, 12.839]]}, "run_times": ["melt and quench of 2 cells with the learned potential PET-MAD, 64 runs (164 atoms): 2,804 to 8,060 s each on 4 vCPUs (AMD EPYC, Intel Xeon).", "r²SCAN relaxation, 128 runs (164 atoms): 140 to 1,223 s each on 16 vCPUs (AMD EPYC, Intel Xeon).", "HSE06 single point, 4 runs (164 atoms): 433 to 554 s each on 16 vCPUs (AMD EPYC)."]}